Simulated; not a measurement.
{"formula": "LiLa2TaO6", "space_group": "P2_1/c", "property": "refractive index and optical absorption", "method": {"name": "r²SCAN by independent particles, moved to HSE06's gap, without excitons, local fields, phonons or spin–orbit coupling", "program": "dft", "known_error": "In our tests on 54 crystals with direct gaps over 1.2 eV, it missed the refractive index measured below the gap by 3% on average, while Abbe numbers were about a quarter too high, and absorption near the edge was often only half the measured."}, "notes": ["r²SCAN misplaces the f levels of La, so the transitions from or to them are unreliable.", "The onsets share the error of HSE06's gap. In our tests on 35 oxides of early transition metals to which it gave over 4 eV, HSE06's gap was always wider than the measured one, mostly an edge of absorption, by 1.0 eV on average.", "Coordinates of k are in the reciprocal axes of the conventional cell.", "The remaining notes are on the crystal's structure and ground state.", "In a wide-gap oxide of Ti, V, Nb, Ta, Mo or W, the gap in r²SCAN is typically 0 to 15% below the measured edge of absorption, by our tests."], "structure": {"cell": {"a": 5.625, "b": 5.774, "c": 9.723, "beta": 125.03}, "sites": [["Li", "2a", 0, 0, 0], ["La", "4e", 0.2378, 0.0498, 0.7481], ["Ta", "2d", 0.5, 0, 0.5], ["O", "4e", 0.1684, 0.1905, 0.454], ["O", "4e", 0.26, 0.7163, 0.4478], ["O", "4e", 0.354, 0.0313, 0.2602]], "relaxed_in": "r²SCAN", "starting_structure": "a calculated one from the Open Quantum Materials Database"}, "values": {"refractive_index_at_long_wavelengths": 2.06, "electronic_permittivity": 4.23, "refractive_index_at_589_nm": 2.1, "refractive_index_at_589_nm_by_polarisation": {"at 18° from c": 2.08, "along b": 2.1, "at 17° from a": 2.11}, "birefringence_at_long_wavelengths": 0.032, "birefringence_at_589_nm": 0.034, "abbe_number": 38, "onset_of_direct_absorption_at_1_per_μm_eV": 5.68, "onset_above_band_gap_eV": 0.04, "onset_of_direct_absorption_at_10_per_μm_eV": 5.89, "direct_absorption_at_589_nm_per_μm": 0, "efficiency_of_an_ideal_solar_cell_0.5_μm_thick_by_direct_absorption_percent": 0.0}, "ground_state": {"method": "r²SCAN", "program": "dft", "energy_above_hull_meV_per_atom": 3, "magnetic_order": "none"}, "notes_on_the_results": {"notes": ["Every transition is moved up by 1.10 eV, which makes the least direct gap 5.64 eV, as in HSE06. That is also its band gap, to within 0.02 eV.", "The transition across r²SCAN's least direct gap, at a point near k = (0.2, 0, −0.2), is weak: its Kane energy 2|p|²/m is 0.06 eV, as a mean over polarisations. The first transition at that point whose mean Kane energy is 1 eV or more lies 0.95 eV higher.", "Some polarisation reaches 1 per μm at 5.66 eV, and at 5.76 eV all of them do, a spread of 0.10 eV. The first polarisation lies along b and the last along a, 90° apart.", "Up to 13 eV, the mean ε₂, smoothed, has peaks of 6.6 at 7.0 eV, 5.7 at 11.0 eV and 5.3 at 12.3 eV."]}, "run_times": {"this_property": ["HSE06 single point with band energies (20 atoms, 24 k-points, bands at 8 k-points): 28 s on 16 vCPUs (AMD EPYC).", "r²SCAN single point with independent-particle optics, 2 runs (20 atoms, 72 k-points): 49 s (1 k-point for the optics, 95 empty bands) and 19 min (116 empty bands) on 4 vCPUs (AMD EPYC).", "Together these used 85 vCPU-minutes."]}}